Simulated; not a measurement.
{"material": "amorphous Nb₇₈Ge₂₂", "nominal_atomic_percent": {"Ge": 22.0, "Nb": 78.0}, "how_its_cells_were_made": "The learned potential PET-MAD-S 1.6 cooled 6 melts of about 100 atoms (starting temperature 2100 to 2500 K) at 16 to 20 K/ps, with its pressure corrected to DFT's, to 45% of their starting temperature, and then to 300 K in a few ps. VASP, in r²SCAN at one k-point, without spin, then relaxed each glass's atoms and volume at 0 K. So fast a quench leaves more disorder than a real glass has, and the composition may really crystallise or unmix.", "cell": "Number 2 of 6. One cell's values scatter about the glass's.", "atoms_in_the_cell": {"Ge": 22, "Nb": 78}, "structure": {"method": "A learned potential's quench, relaxed in r²SCAN by VASP.", "cubic_cell_side_angstrom": 12.109, "positions_angstrom": {"Ge": [[6.9, 11.31, 0.2], [8.38, 1.64, 8.85], [3.73, 2.85, 2.42], [6.96, 8.24, 3.0], [5.22, 5.55, 10.59], [7.4, 1.33, 3.81], [10.57, 10.24, 2.97], [3.98, 4.93, 5.58], [0.54, 2.71, 0.0], [10.37, 0.85, 11.6], [1.88, 11.09, 0.15], [6.63, 4.52, 6.6], [11.13, 11.56, 6.74], [10.89, 6.36, 5.8], [0.07, 2.92, 5.01], [0.14, 5.47, 9.48], [3.29, 8.4, 2.85], [5.16, 1.56, 11.08], [2.18, 0.72, 2.96], [3.52, 0.3, 6.65], [8.47, 8.92, 8.2], [3.16, 8.13, 8.02]], "Nb": [[7.79, 9.31, 5.36], [6.54, 5.68, 2.47], [6.76, 9.62, 10.24], [4.33, 11.0, 11.25], [8.51, 11.43, 7.57], [2.19, 4.73, 7.54], [11.4, 10.37, 0.03], [9.85, 5.81, 10.9], [11.13, 7.94, 1.5], [1.28, 3.08, 9.67], [10.1, 1.86, 6.31], [11.12, 9.97, 8.97], [2.5, 6.41, 10.09], [1.05, 1.48, 7.16], [1.87, 9.64, 9.86], [2.53, 10.78, 4.74], [10.26, 7.03, 8.45], [0.98, 3.25, 2.55], [9.39, 7.53, 3.91], [3.8, 3.42, 9.68], [2.11, 8.43, 0.25], [8.69, 4.54, 4.78], [10.46, 9.04, 6.26], [2.71, 2.62, 4.96], [3.17, 0.57, 9.35], [10.05, 2.33, 3.55], [6.98, 7.18, 12.07], [10.95, 1.13, 8.73], [0.19, 5.36, 0.17], [7.29, 2.01, 6.41], [8.96, 4.18, 8.09], [1.26, 5.39, 5.05], [5.82, 1.19, 1.62], [4.75, 5.89, 8.0], [0.65, 0.39, 10.46], [5.37, 9.09, 1.04], [8.95, 0.28, 1.73], [5.78, 3.54, 3.99], [4.46, 10.43, 8.23], [0.29, 8.25, 4.45], [1.41, 10.48, 7.31], [5.85, 8.4, 7.31], [0.68, 7.48, 7.54], [8.86, 11.24, 10.44], [9.12, 11.74, 4.85], [6.43, 3.49, 9.22], [11.12, 5.25, 3.26], [5.99, 6.68, 5.0], [2.86, 1.49, 0.26], [5.94, 0.54, 8.79], [11.51, 4.22, 7.31], [3.82, 10.95, 2.06], [7.4, 6.59, 9.24], [7.91, 3.3, 2.07], [4.64, 8.15, 10.28], [4.56, 2.73, 7.07], [2.72, 4.4, 0.25], [3.68, 5.41, 3.06], [7.82, 1.8, 11.53], [6.21, 11.6, 6.01], [11.99, 7.8, 10.7], [8.25, 6.71, 6.58], [4.7, 0.74, 4.18], [12.04, 0.61, 1.54], [5.02, 9.52, 4.6], [9.14, 6.08, 1.52], [9.35, 8.45, 10.89], [4.16, 6.66, 0.69], [3.08, 7.48, 5.46], [5.39, 3.81, 0.55], [8.57, 9.45, 1.15], [12.1, 0.07, 4.36], [6.78, 10.94, 3.02], [7.76, 4.53, 11.51], [10.56, 3.29, 10.34], [1.32, 6.64, 2.44], [10.23, 3.15, 0.94], [1.06, 10.08, 2.48]]}}, "density": {"method": "The volume that VASP's r²SCAN gave after the learned potential's quench.", "known_error": "Against 31 measured amorphous metals it was 3% high on average, and its root-mean-square error in a change was 9%.", "g_per_cm3": 8.27}, "resistivity": {"method": "Calculated by the Kubo–Greenwood formula, in r²SCAN without spin, by our plane-wave PAW DFT code, at 500 eV on a shifted 3×3×3 mesh. The formula's delta function is broadened to a half-width of 0.1 eV at 1/e of its height. The conductivity is averaged over the axes. The structure is VASP's relaxed one, with no thermal motion, so the temperature enters only by the Fermi function. Spin–orbit coupling, localisation beyond the cell, and a real sample's impurities, voids and surfaces are left out.", "known_error": "It narrowly missed our bar on 93 measured amorphous metals with under 40% of Mn, Fe and Co. It was about 10% low on average, and the root-mean-square error of the logarithm was 26% (32% among films), against 53% for one constant. By a split made afterwards, the 71 that are based on transition metals give 21% against 28%, with 83% of clearly different pairs in the right order, where our bar is 85%. All ten that measure over 300 µΩ cm came out at 0.4 to 0.7 of that. Only one of the 93 held nitrogen, and none was a boride or phosphide of an early transition metal.", "at_300_k_microohm_cm": 152.0, "at_other_broadenings_microohm_cm": {"0.05 eV": 166.0, "0.2 eV": 142.0, "0.4 eV": 139.0}, "notes_on_the_results": {"cautions": ["Among the checked alloys that were calculated at 100 to 200 µΩ cm, one constant did as well as this method (22%), so a small difference from another such alloy may not be real."]}}, "density_of_states": {"method": "Our sums over the same levels, in r²SCAN without spin, by our plane-wave PAW DFT code, each broadened by exp(−x²/s²) with s = 0.15 eV, and counting both spins.", "known_error": "It wasn't checked against measurements. A measured Sommerfeld coefficient is larger than the bare one, by the electrons' coupling to vibrations and spins.", "at_the_fermi_level_per_ev_and_atom": 0.74}, "run_times": ["r²SCAN ground state and Kubo–Greenwood sums in our DFT code (100 atoms): 292 s on 16 vCPUs (AMD EPYC)."]}